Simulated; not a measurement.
{"formula": "ZrPd14Au", "space_group": "P4/mmm", "property": "relaxed structure and formation energy", "method": {"name": "r²SCAN", "program": "dft", "known_error": "On alloys and other crystals with few anions or none in our tests, it missed measured formation enthalpies by 0.05 eV per atom and volumes by 1.5% on average. Its competing phases and elements may have used any of our builds. Put on one zero, their energies agreed within 0.13 meV per atom in nine of ten, but about one magnetic run in fifty ended in another state."}, "notes": ["A learned potential took the relaxation's first steps, and DFT finished it. No distortion of lower symmetry was looked for, except any that an order of spins or orbitals brings, so the crystal may be unstable against one.", "The values with spin–orbit coupling rest on a further run, with no atom moved. All the others leave it out.", "The hull is built from a list of measured and predicted phases of these elements, in the same method. Most of those were relaxed by a learned potential and then loosely by DFT, which in a few left the potential's cell as it was.", "In our tests the cohesive energies of 22 transition metals missed by 0.4 eV per atom on average, and a compound carries its elements' errors in proportion.", "The states at the Fermi level are averaged over about 0.1 eV.", "A label such as Pd1 counts that element's sites, in the structure's order.", "The formation energy is relative to ω-Zr (lower in r²SCAN than its usual form), fcc Pd (ferromagnetic in r²SCAN, unlike the real metal; the moments lower that metal by about 10 meV per Pd atom) and fcc Au.", "Our list of phases has no other structure of this formula, so none was compared."], "structure": {"cell": {"a": 5.593, "c": 7.856}, "sites": [["Zr", "1a", 0, 0, 0], ["Pd", "1b", 0, 0, 0.5], ["Pd", "1d", 0.5, 0.5, 0.5], ["Pd", "2e", 0, 0.5, 0.5], ["Pd", "2f", 0, 0.5, 0], ["Pd", "8r", 0.2479, 0.2479, 0.2506], ["Au", "1c", 0.5, 0.5, 0]], "relaxed_in": "r²SCAN", "before_relaxation": {"source": "a calculated one from the Alexandria database", "space_group": "P4/mmm", "cell": {"a": 5.659, "c": 7.919}, "sites": [["Zr", "1a", 0, 0, 0], ["Pd", "1b", 0, 0, 0.5], ["Pd", "1d", 0.5, 0.5, 0.5], ["Pd", "2e", 0, 0.5, 0.5], ["Pd", "2f", 0, 0.5, 0], ["Pd", "8r", 0.2481, 0.2481, 0.251], ["Au", "1c", 0.5, 0.5, 0]]}}, "values": {"formation_energy_eV_per_atom": -0.245, "energy_above_hull_meV_per_atom": 16, "cohesive_energy_eV_per_atom": 4.4, "band_gap_eV": 0.0, "states_at_fermi_level_per_eV_per_atom": 1.08, "unenhanced_sommerfeld_coefficient_mJ_per_K2_per_mol_of_atoms": 2.53, "density_g_per_cm3": 12.01, "volume_Å3_per_atom": 15.36, "magnetic_order": "none", "formation_energy_with_spin_orbit_eV_per_atom": -0.247, "band_gap_with_spin_orbit_eV": 0.0, "states_at_fermi_level_with_spin_orbit_per_eV_per_atom": 1.05, "dimensions_of_bonding": 3, "is_polar": false, "nearest_neighbours_Å": {"Pd–Pd": 2.77, "Zr–Pd": 2.78, "Pd–Au": 2.8}, "neighbours": {"Zr": "12 Pd (8 at 2.78 and 4 at 2.80 Å) [cuboctahedron]", "Pd1, Pd2 and Pd3": "12 Pd at 2.77 to 2.80 Å [cuboctahedron]", "Pd4": "8 Pd at 2.79 Å, 2 Zr at 2.80 Å and 2 Au at 2.80 Å [cuboctahedron]", "Pd5": "10 Pd at 2.77 to 2.82 Å, 1 Zr at 2.78 Å and 1 Au at 2.80 Å [cuboctahedron]", "Au": "12 Pd at 2.80 Å [cuboctahedron]"}, "shortest_distances_of_other_pairs_Å": {"Zr–Au": 3.96}, "lowest_mixture_of_other_formulas": [{"formula": "ZrPd8", "space_group": "I4/mmm", "share_of_atoms": 0.562, "formation_energy_eV_per_atom": -0.439, "structure_is_by_analogy": true}, {"formula": "Pd3Au", "space_group": "Pm-3m", "share_of_atoms": 0.25, "formation_energy_eV_per_atom": -0.055, "structure_is_from": "the Materials Project"}, {"formula": "Pd", "share_of_atoms": 0.188}], "energy_above_that_mixture_meV_per_atom": 16}, "notes_on_the_results": {"notes": ["No lower state came from starting with parallel or opposed spins. The first, coarse run had moments, which died in the relaxation."]}, "run_times": {"relaxation_and_ground_state": ["The learned potential PET-MAD, first guess at the structure, which DFT may not use (16 atoms): 11 s on 4 vCPUs (AMD EPYC).", "r²SCAN single point, 16 runs (16 atoms): from 18 s (150 k-points, light settings) to 87 s (150 k-points, spin-polarised, light settings) on 4 vCPUs (Intel Xeon), summing to 13 min.", "r²SCAN single point, 5 runs: from 11 s (16 atoms, 864 k-points) to 53 s (32 atoms, 100 k-points, spin-polarised, light settings) on 16 vCPUs, summing to 2.0 min.", "r²SCAN relaxation, 2 runs (16 atoms, 150 k-points, spin-polarised, 5 steps): 12 to 43 s each on 16 vCPUs.", "r²SCAN single point with band energies (16 atoms, 245 k-points, bands at 100 k-points): 25 s on 16 vCPUs (Intel Xeon).", "r²SCAN single point with density of states (16 atoms, 72 k-points, 576-point k-mesh for the density of states): 6 s on 16 vCPUs (AMD EPYC).", "r²SCAN+SOC single point with density of states (16 atoms, 72 k-points, 576-point k-mesh for the density of states): 59 s on 16 vCPUs (Intel Xeon).", "Together these used 2.0 vCPU-hours."]}}